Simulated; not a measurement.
{"formula": "LiTi2O4", "space_group": "Fd-3m", "property": "sound speeds, the Debye temperature, and rough estimates of the thermal conductivity", "method": {"name": "Christoffel's equation for sound, starting from the crystal as relaxed in r²SCAN+rVV10", "program": "dft", "run_in": "r²SCAN+rVV10", "by_quantity": ["Debye temperature, longitudinal speed of sound, transverse speed of sound: r²SCAN+rVV10, from the elastic constants"], "in_general": "The elastic constants, from strained cells in the ground state's own method, give the speeds and the Debye temperature. Cahill's model gives the conductivity of a glass, and Slack's formula a rough one for the crystal, with no scattering calculated and the anharmonicity guessed from Poisson's ratio. In our test on 51 measured crystals, with r²SCAN's elastic constants, Slack's was typically off by a factor of 2.6, either way. The ground state's own program gives the stresses. Our own scripts fit the elastic constants to them, and apply the published formulas.", "caveats": ["The ground state's runs didn't search the filling of the open d or f shell, so a state of lower energy, perhaps with a gap, may have been missed."]}, "values": {"longitudinal_sound_speed_of_a_polycrystal_in_km/s": 7.98, "shear_sound_speed_of_a_polycrystal_in_km/s": 4.42, "Debye_mean_of_the_sound_speeds_in_km/s": 4.9, "highest_sound_speed_in_any_direction_in_km/s": 8.34, "lowest_sound_speed_in_any_direction_in_km/s": 3.8, "acoustic_impedance_of_a_polycrystal_in_MRayl": 30.2, "Debye_temperature_from_the_elastic_constants_in_K": 668, "least_lattice_thermal_conductivity_at_300_K_by_Cahill's_model_in_W/(m_K)": 1.46, "lattice_thermal_conductivity_at_300_K_by_Slack's_formula_in_W/(m_K)": null}, "structure": {"origin_choice": 2, "cell": {"a": 8.365}, "sites": [["Li", "8a", 0.125, 0.125, 0.125], ["Ti", "16d", 0.5, 0.5, 0.5], ["O", "32e", 0.2621, 0.2621, 0.2621]], "relaxed_in": "r²SCAN+rVV10", "starting_structure": "a measured one from the Crystallography Open Database"}, "notes_on_the_results": {"notes": ["Sound, from the elastic constants by the DFT code's r²SCAN+rVV10: in a polycrystal 7.98 km/s lengthwise and 4.42 in shear, from a bulk modulus of 142 GPa, a shear modulus of 73.9 GPa and a density of 3.78 g/cm³. Its acoustic impedance is 30.2 MRayl.", "The three waves' speeds in km/s are 7.54, 4.89 and 4.89 along a. Over all directions they range from 3.80 to 8.34.", "Debye temperature: 668 K, from a mean speed of 4.90 km/s, which is over the single crystal's directions and weights the slowest waves most.", "Cahill's model gives 1.46 W/(m K) at 300 K for the conductivity that its lattice would have as a glass, which is roughly the least that it could have.", "In r²SCAN+rVV10 it is a metal, whose electrons carry and scatter heat, so Slack's estimate is left out."]}, "run_times": {"this_calculation": ["r²SCAN+rVV10 relaxation in a fixed cell for the elastic constants, 3 runs (14 atoms, 12×12×12 k-mesh, spin-polarised): from 21 s (2 steps) to 6.6 min (6 steps) on 16 vCPUs, summing to 12 min."]}}